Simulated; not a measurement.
{"formula": "PdSbS", "space_group": "P2_13", "property": "electric field gradients and quadrupole couplings", "method": {"name": "r²SCAN", "program": "dft", "known_error": "In our tests on 74 crystals, 83 quadrupole couplings of various elements lay typically 10% from the measured ones, and within 25% four times in five, though small ones can be far off."}, "notes": ["The gradients are for atoms at rest. Vzz is the tensor's principal value of largest size. A coupling is the size of eQVzz/h, for the isotope's tabulated quadrupole moment Q (Stone, IAEA, INDC(NDS)-0833, 2021).", "Spin–orbit coupling is left out, which can move the gradients at and beside Sb. In our tests it moved some heavy elements' by next to nothing, and Bi's in Bi₂Se₃ by over half."], "caution": "Some of these results are doubtful; see the notes after them.", "values": {"sites": {"Pd": {"Vzz_1e21_V_per_m2": null}, "Sb": {"Vzz_1e21_V_per_m2": 23.6, "asymmetry": 0.0, "Vzz_axis": "along ⟨111⟩ (towards a neighbouring S)", "isotope": "121Sb", "quadrupole_coupling_size_MHz": 310, "highest_NQR_line_MHz": 93.0}, "S": {"Vzz_1e21_V_per_m2": 5.15, "asymmetry": 0.0, "isotope": "33S", "quadrupole_coupling_size_MHz": 8.64, "highest_NQR_line_MHz": 4.32}}}, "structure": {"cell": {"a": 6.244}, "sites": [["Pd", "4a", 0.0083, 0.0083, 0.0083], ["Sb", "4a", 0.3812, 0.3812, 0.3812], ["S", "4a", 0.6114, 0.6114, 0.6114]], "relaxed_in": "r²SCAN", "starting_structure": "a calculated one from the Materials Project"}, "ground_state": {"method": "r²SCAN", "program": "dft", "energy_above_hull_meV_per_atom": 0, "magnetic_order": "none"}, "notes_on_the_results": {"notes": ["In 10²¹ V/m², Vzz comes out as −0.78 (asymmetry 0.00) at Pd. That isn't given as a value, since it's what is left of large parts that cancel, on which our codes have disagreed.", "By Löwdin's projections, Sb's p orbital along the axis of Vzz holds 0.76 electrons, and the two across it 1.06 each on average. These counts move charge from anions to cations, so they compare only between sites with like neighbours, and to about 0.03 electron. They can explain a change of tens of percent in a gradient, but no smaller one.", "At S, a coarser mesh of k-points may change the gradient by up to a quarter, or by 0.04 × 10²¹ V/m² where it is small."]}, "run_times": {"this_property": ["r²SCAN single point with electric field gradients (12 atoms, 864 k-points): 11 s on 16 vCPUs (AMD EPYC).", "r²SCAN single point with electric field gradients (12 atoms, 432 k-points): 20 s on 4 vCPUs (Intel Xeon).", "r²SCAN single point (12 atoms, 432 k-points): 34 s on 4 vCPUs (Intel Xeon).", "Together these used 6.5 vCPU-minutes."]}}